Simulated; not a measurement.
{"formula": "Pb5SnBr12", "space_group": "C2/m", "property": "refractive index and optical absorption", "method": {"name": "r²SCAN+rVV10 by independent particles, moved to HSE06's gap, without excitons, local fields, phonons or spin–orbit coupling", "program": "dft", "known_error": "In our tests on 54 crystals with direct gaps over 1.2 eV, it missed the refractive index measured below the gap by 3% on average, while Abbe numbers were about a quarter too high, and absorption near the edge was often only half the measured."}, "notes": ["Local fields would lower the index and the absorption most for light polarised perpendicular to its layers. In our tests on four layered semiconductors, that index less the one within the layers was 0.2 to 0.6 too high, so a large birefringence may be half the real one, and a small one many times too small or of the wrong sign. If p, d or f levels of Pb form a band edge, spin–orbit coupling mixes them, which can brighten a weak or forbidden transition, though not one that parity forbids, and can shrink the spread between polarisations.", "The onsets share the error of HSE06's gap. In our tests on ten halides of Tl or Pb, HSE06 without spin–orbit coupling missed the measured gap by 0.3 eV on average, either way.", "In our tests on five halides of Tl or Pb, HSE06's gap with the coupling was 0.4 to 1.0 eV narrower than the measured one.", "The remaining notes are on the crystal's structure and ground state.", "Without spin–orbit coupling, the gap in r²SCAN+rVV10 of a halide of Tl or Pb is typically about 10% too narrow.", "With spin–orbit coupling a gap in r²SCAN+rVV10 is usually too narrow, so it needn't be nearer the real one than the gap without."], "values": {"refractive_index_at_long_wavelengths": 2.21, "electronic_permittivity": 4.88, "refractive_index_at_589_nm": 2.32, "refractive_index_at_589_nm_by_polarisation": {"perpendicular to the ab plane": 2.26, "along a": 2.35, "along b": 2.35}, "birefringence_at_long_wavelengths": 0.083, "birefringence_at_589_nm": 0.093, "abbe_number": 14, "onset_of_direct_absorption_at_1_per_μm_eV": 3.47, "onset_above_band_gap_eV": 0.59, "onset_of_direct_absorption_at_10_per_μm_eV": 4.19, "direct_absorption_at_589_nm_per_μm": 0, "efficiency_of_an_ideal_solar_cell_0.5_μm_thick_by_direct_absorption_percent": 2.3}, "structure": {"cell": {"a": 7.614, "b": 13.187, "c": 12.764, "beta": 101.47}, "sites": [["Pb", "2a", 0, 0, 0], ["Pb", "4g", 0, 0.3332, 0], ["Pb", "4h", 0, 0.1667, 0.5], ["Sn", "2d", 0, 0.5, 0.5], ["Br", "4i", 0.2151, 0, 0.632], ["Br", "4i", 0.378, 0, 0.1333], ["Br", "8j", 0.2084, 0.3356, 0.632], ["Br", "8j", 0.1221, 0.1666, 0.8659]], "relaxed_in": "r²SCAN+rVV10", "starting_structure": "a calculated one from the Alexandria database"}, "ground_state": {"method": "r²SCAN+rVV10", "program": "dft", "energy_above_hull_meV_per_atom": 42, "magnetic_order": "none"}, "notes_on_the_results": {"notes": ["Every transition is moved up by 0.49 eV, which makes the least direct gap 2.88 eV, as in HSE06. That is also its band gap. The calculated cell is nearly 3 copies of a smaller one, whose bands it folds together, so the least direct gap here may be an indirect gap of that smaller cell.", "The transition across r²SCAN+rVV10's least direct gap, at Γ in this cell's folded zone, is weak: its Kane energy 2|p|²/m is 0.20 eV, as a mean over polarisations. The first transition at that point whose mean Kane energy is 1 eV or more lies 1.60 eV higher.", "Direct absorption that is under 1 per μm, but can still matter in a thick piece, begins at the least direct gap of 2.88 eV.", "Some polarisation reaches 1 per μm at 3.19 eV, and at 3.65 eV all of them do, a spread of 0.46 eV. The first polarisation lies perpendicular to the ab plane and the last along b, 90° apart.", "Up to 10 eV, the mean ε₂, smoothed by 0.1 eV, has a peak of 12 at 5.8 eV.", "Sunlight (AM1.5G) offers 2.6 mA/cm² above the band gap of 2.88 eV, of which a film 500 nm thick on a mirror, with no reflection at its front, absorbs 1.0. With only the radiative loss of a perfect absorber with that gap, a film's efficiency would be 2.3%.", "Spin–orbit coupling, which is left out, narrows the band gap by 0.47 eV, and may move the onsets by as much. The Abbe number would be lower, with the edge so near to blue light. A solar cell's efficiency could be far from this one."]}, "run_times": {"this_property": ["HSE06 single point with band energies (18 atoms, 18 k-points, bands at 4 k-points): 40 s on 32 vCPUs (Intel Xeon).", "r²SCAN+rVV10 single point with independent-particle optics (18 atoms, 30 k-points, 191 bands, k·p interpolation between the k-points): 4.6 min on 4 vCPUs (Intel Xeon).", "r²SCAN+rVV10 single point with independent-particle optics (18 atoms, 30 k-points, 1 k-point for the optics, 37 empty bands): 14 s on 16 vCPUs (AMD EPYC).", "Together these used 43 vCPU-minutes."]}}